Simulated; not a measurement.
{"formula": "Hg3PuSe2Cl6", "space_group": "C2/m", "property": "magnetic ground state among collinear orders", "method": {"name": "r²SCAN+rVV10", "program": "dft", "known_error": "On compounds of Ce, Yb and the actinides in our tests, it told rightly whether a magnet has a net moment or is an antiferromagnet in 29 of 41, and gave moments to 30 of 43 that have no magnetic order."}, "notes": ["The moments are spins alone, and a site's is that within a sphere whose radius is about 0.4 of its atom's shortest bond.", "The values with spin–orbit coupling rest on a further run, with no atom moved and the spins started along c. All the others leave it out. A small change in an actinide's spin doesn't show that the coupling matters little.", "A partly filled 5f shell has several states in r²SCAN, and a calculation can end in one that is up to 0.1 eV per atom above the lowest, with another gap and another ranking of the magnetic orders.", "The moments on plutonium are the spins alone, without the orbital moment, which opposes the spin and is usually as large or larger. The real moments on plutonium, and their order, may be quite different, or they may vanish.", "r²SCAN puts the filled 5f levels of plutonium too high and the empty ones too low, so the real gap may be much wider than r²SCAN's, as it was by 1.5 to 2 eV in our tests of three dioxides."], "caution": "Some of these results are doubtful; see the notes after them.", "structure": {"cell": {"a": 15.404, "b": 7.568, "c": 6.432, "beta": 115.35}, "sites": [["Hg", "2a", 0, 0, 0], ["Hg", "4e", 0.25, 0.25, 0], ["Pu", "2d", 0, 0.5, 0.5], ["Se", "4i", 0.1814, 0, 0.1473], ["Cl", "4i", 0.4052, 0, 0.05], ["Cl", "8j", 0.1084, 0.2474, 0.476]], "relaxed_in": "r²SCAN+rVV10", "starting_structure": "a calculated one from the Alexandria database"}, "values": {"magnetic_order": "antiferromagnetic", "kind_of_order_is_decided_in_this_method": true, "net_moment_μB_per_formula_unit": 0.0, "site_moments_μB": {"Pu": [3.85, -3.85]}, "with_spin_orbit": {"sizes_of_spin_moments_μB": {"Pu": 3.67}}, "without_it_on_the_same_k_points": {"sizes_of_spin_moments_μB": {"Pu": 3.85}}}, "ground_state": {"method": "r²SCAN+rVV10", "program": "dft", "energy_above_hull_meV_per_atom": 61}, "notes_on_the_results": {"notes": ["By their coarse meshes of k-points, the list's energies can be several meV off.", "Spins are parallel out to 6.43 Å, and opposed in all of the Pu–Pu pairs at 7.57 Å and in half at 8.52 Å. The spins form alternating (110) layers, 6.6 Å apart. With its spins parallel, the net moment is 4.00 μB per formula unit, which counts the spin outside the spheres too.", "This is the lowest state found from ten collinear starts. The list's distances and energies, per Pu, are from rougher runs with fewer k-points, on the structure to which parallel spins first relaxed. With the two compared states relaxed and with the full k-points, this state lies 8.3 meV per Pu below parallel spins. The list leaves out further states, from −0.1 up.", "In its magnetic order, a distortion strains the crystal by up to 1.4% and shifts atoms by up to 0.08 Å, which is averaged out in the structure that is given."]}}